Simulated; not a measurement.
{"formula": "Zn2TiO4", "space_group": "Fd-3m", "property": "Seebeck coefficient against doping and temperature", "of": {"carriers": "electrons"}, "method": {"name": "Boltzmann equation at a constant relaxation time, on HSE06's bands with spin–orbit coupling", "program": "The DFT code and BoltzTraP2 26.3.1", "known_error": "In our only tests with gaps over 1 eV in r²SCAN, on three oxides and TiCoSb, whose gaps reach 2.2 eV, it fell short of all 14 measured coefficients, typically by a third. Our tests had bands that were fitted to HSE06's levels at fewer k-points."}, "notes": ["Each mass is that of one parabolic band with as many electrons and the same conductivity or Seebeck coefficient.", "While one sign of carrier conducts, the coefficient depends on how the relaxation time changes with energy, and not on its length. The second set of values has scattering in proportion to the density of states, which in doped crystals missed measurements by more, nearly always falling short, and sometimes had the wrong sign.", "Doping only moves the Fermi level in the static crystal's bands, which is crude at 10²¹ per cm³. Phonon drag and polarons are left out, and whether the crystal can be so doped or so heated isn't calculated.", "The remaining notes are on the crystal's structure and ground state.", "In a wide-gap oxide of Ti, V, Nb, Ta, Mo or W, the gap in r²SCAN is typically 0 to 15% below the measured edge of absorption, by our tests."], "caution": "Some of these results are doubtful; see the notes after them.", "values": {"net_doping_per_cm3": [1e+18, 1e+19, 1e+20, 1e+21], "seebeck_coefficient_microvolt_per_K": {"300 K": [-785, -587, -389, -196], "600 K": [-851, -653, -454, -257], "900 K": [-879, -681, -482, -284]}, "seebeck_coefficient_with_scattering_by_density_of_states_microvolt_per_K": {"300 K": [-753, -554, -357, -170], "600 K": [-834, -636, -438, -243], "900 K": [-872, -674, -475, -278]}, "conductivity_over_relaxation_time_1e18_per_ohm_m_s": {"300 K": [0.0084, 0.084, 0.83, 7.6], "600 K": [0.0061, 0.061, 0.61, 5.9], "900 K": [0.0049, 0.049, 0.49, 4.8]}, "fermi_level_above_the_conduction_band_bottom_eV": {"300 K": [-0.18, -0.12, -0.06, 0.0], "600 K": [-0.42, -0.3, -0.18, -0.05], "900 K": [-0.66, -0.49, -0.3, -0.12]}, "conductivity_mass_in_electron_masses": {"300 K": [3.4, 3.4, 3.4, 3.7], "600 K": [4.6, 4.6, 4.6, 4.8], "900 K": [5.7, 5.7, 5.7, 5.9]}, "seebeck_mass_in_electron_masses": {"300 K": [9.6, 9.6, 9.5, 9.3], "600 K": [8.0, 8.0, 8.0, 7.7], "900 K": [6.6, 6.6, 6.6, 6.4]}, "highest_power_factor_over_relaxation_time_1e10_W_per_m_K2_s": {"300 K": 29, "600 K": 39, "900 K": 38}, "doping_at_that_power_factor_per_cm3": {"300 K": 1e+21, "600 K": 1e+21, "900 K": 1e+21}, "seebeck_coefficient_at_that_power_factor_microvolt_per_K": {"300 K": -196, "600 K": -257, "900 K": -284}, "gap_of_these_bands_eV": 5.15}, "structure": {"origin_choice": 2, "cell": {"a": 8.436}, "sites": [["Zn", "16c", 0, 0, 0], ["Ti", "8b", 0.375, 0.375, 0.375], ["O", "32e", 0.2491, 0.2491, 0.2491]], "relaxed_in": "r²SCAN", "starting_structure": "a calculated one from the Open Quantum Materials Database"}, "ground_state": {"method": "r²SCAN", "program": "dft", "energy_above_hull_meV_per_atom": 52, "magnetic_order": "none"}, "notes_on_the_results": {"notes": ["HSE06's levels were calculated at every k-point. A rough fit to them, from r²SCAN's bands, served only to choose the first of those k-points.", "The bands have a gap of 5.15 eV, against a gap of 3.81 eV in r²SCAN with spin–orbit coupling.", "Within 0.3 eV of their bottom, the conduction bands have minima at a point near k = (0.71, 0.71, 0) (12 valleys), at W (6 valleys, 0.06 eV higher), at Γ (one valley, 0.18 eV higher) and at Γ (one valley, shared by 2 bands, 0.26 eV higher). Here k is in the reciprocal axes of the conventional cell. Valleys with a barrier of under 15 meV between them count as one. Where two bands cross, the interpolation can make the crossing look like a valley.", "The sums count the calculated bands' states within 1.2 eV of the band edges, with BoltzTraP2's limit on the Fermi function's argument (fd._FD_XMAX) set to 60. For the second set, our script finds the mean squared velocity at each energy in bins of 0.005 meV, on up to eight randomly shifted k-meshes.", "BoltzTraP2 interpolated the bands from 74 k-points that symmetry leaves distinct, and misses further points near the edges by about 2 meV. As a check, the sums were repeated with those further points in the interpolation, with other random shifts. That changes the given tables of Seebeck coefficients and conductivities by 1% or less, with a coefficient's size taken as at least 86 μV/K and at most 500.", "The highest power factor is sought among the dopings of 10¹⁷ to 10²¹ per cm³ that give the coefficient the carriers' own sign, and leave the Fermi level within 0.5 eV of the gap. At 300, 600 and 900 K it is still rising at one of those limits.", "The remaining notes are on the crystal's structure and ground state.", "Another structure of this formula, a measured one (COD 1544334) in space group P4_322, lies 39 meV per atom below the crystal."]}, "run_times": {"this_property": ["r²SCAN+SOC single point with band energies, 2 runs (14 atoms, 4×4×4 k-mesh): 11 s (bands at 20 k-points) and 17 s (bands at 95 k-points) on 16 vCPUs.", "r²SCAN+SOC single point with band energies, 2 runs (14 atoms, 4×4×4 k-mesh): 8 s (bands at 2 k-points) and 10 s (bands at 4 k-points) on 4 vCPUs (AMD EPYC).", "Gaussian-process model of a hybrid's correction to the bands, 4 runs: 1 to 2 s each on 4 vCPUs (AMD EPYC), summing to 6 s.", "HSE06+SOC single point with band energies, 3 runs (14 atoms, 3×3×3 k-mesh, light settings): from 99 s (bands at 12 k-points) to 2.4 min (bands at 18 k-points) on 16 vCPUs (Intel Xeon), summing to 6.4 min.", "HSE06+SOC single point with band energies (14 atoms, 3×3×3 k-mesh, bands at 114 k-points, light settings): 14 min on 16 vCPUs (Intel Xeon).", "BoltzTraP2, band interpolation and Boltzmann transport, 2 runs (14 atoms, 15 bands): 38 s (74 irreducible k-points) and 49 s (114 irreducible k-points) on 4 vCPUs (AMD EPYC).", "BoltzTraP2, band interpolation and search for valleys (14 atoms, 15 bands, 74 irreducible k-points): 4 s on 4 vCPUs (AMD EPYC).", "Together these used 5.7 vCPU-hours."]}}